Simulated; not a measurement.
{"formula": "Ti2Ta2In", "space_group": "I4/mmm", "property": "Bader charges", "method": {"name": "r²SCAN, with Bader's analysis of the density", "program": "our DFT code", "known_error": "In our tests on over 100 crystals, our DFT code's and VASP's mean charges of an element differed by 0.01 e in the median, and by about 0.3 e at most, in perchlorates, where our DFT code's match a calculation with all the electrons."}, "notes": ["A Bader charge is not an oxidation state: in a salt it's usually smaller, and in an alloy it also counts how the atoms share the space.", "Our own script averages the atoms' charges, and gives any maximum of the density on a bond between two like atoms of a non-metal or metalloid to those atoms.", "Electrons between the atoms, as in an electride, count as an atom's unless the density has a maximum there.", "The values leave out spin–orbit coupling."], "values": {"mean_charges_e": {"Ti": 0.95, "Ta": -0.46, "In": -0.97}, "mean_basin_volumes_Å3": {"Ti": 12.5, "Ta": 20.6, "In": 25.0}}, "structure": {"cell": {"a": 3.328, "c": 16.447}, "sites": [["Ti", "4e", 0, 0, 0.3921], ["Ta", "4e", 0, 0, 0.202], ["In", "2a", 0, 0, 0]], "relaxed_in": "r²SCAN", "starting_structure": "a calculated one from the Alexandria database"}, "ground_state": {"method": "r²SCAN", "program": "our DFT code", "energy_above_hull_meV_per_atom": 0, "magnetic_order": "none"}, "run_times": {"this_property": ["Our DFT code, r²SCAN single point with Bader charges (5 atoms, 1,125 k-points): 21 s on 4 vCPUs (AMD EPYC)."]}}